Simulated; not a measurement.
{"formula": "Ra3P6O6N8", "space_group": "P-3", "property": "electric field gradients and quadrupole couplings", "method": {"name": "r²SCAN", "program": "dft", "known_error": "In our tests on 74 crystals, 83 quadrupole couplings of various elements lay typically 10% from the measured ones, and within 25% four times in five, though small ones can be far off."}, "notes": ["The gradients are for atoms at rest. Vzz is the tensor's principal value of largest size. A coupling is the size of eQVzz/h, for the isotope's tabulated quadrupole moment Q (Stone, IAEA, INDC(NDS)-0833, 2021). A site's number counts its element's sites in the structure's order.", "We haven't compared a gradient at Ra1 and Ra2 with measurement, so the known error doesn't cover it.", "The values leave out spin–orbit coupling.", "The remaining notes are on the crystal's structure and ground state.", "Nearly all the compounds of Ra from which the hull is built are copies of like elements' compounds, so a missing competing phase is likelier than usual.", "The gap in r²SCAN is typically 20 to 30% too narrow, by our tests."], "structure": {"cell": {"a": 7.469, "c": 6.521}, "sites": [["Ra", "1a", 0, 0, 0], ["Ra", "2d", "1/3", "2/3", 0.1142], ["P", "6g", 0.1771, 0.4012, 0.5989], ["O", "6g", 0.0802, 0.3697, 0.8119], ["N", "2d", "1/3", "2/3", 0.5689], ["N", "6g", 0.0213, 0.328, 0.4064]], "relaxed_in": "r²SCAN", "starting_structure": "a guess, made by putting other elements into another crystal's structure, with its cell estimated from like compounds, by learned potentials and a fit to DFT's volumes"}, "values": {"sites": {"Ra1": {"Vzz_1e21_V_per_m2": 23.1, "asymmetry": 0.0}, "Ra2": {"Vzz_1e21_V_per_m2": -9.23, "asymmetry": 0.0}, "P": {"Vzz_1e21_V_per_m2": 4.28, "asymmetry": 0.25}, "O": {"Vzz_1e21_V_per_m2": 8.63, "asymmetry": 0.08, "isotope": "17O", "quadrupole_coupling_size_MHz": 5.34, "highest_NQR_line_MHz": 1.6}, "N1": {"Vzz_1e21_V_per_m2": -7.49, "asymmetry": 0.0, "Vzz_axis": "along c", "isotope": "14N", "quadrupole_coupling_size_MHz": 3.7, "highest_NQR_line_MHz": 2.78}, "N2": {"Vzz_1e21_V_per_m2": 5.88, "asymmetry": 0.45, "Vzz_axis": "at 26° to its shortest bond (to P)", "isotope": "14N", "quadrupole_coupling_size_MHz": 2.91, "highest_NQR_line_MHz": 2.5}}}, "ground_state": {"method": "r²SCAN", "program": "dft", "energy_above_hull_meV_per_atom": 0, "magnetic_order": "none"}, "notes_on_the_results": {"notes": ["By Löwdin's projections, N1's p orbital along the axis of Vzz holds 1.71 electrons, and the two across it 1.37 each on average; N2's p orbital along the axis of Vzz holds 1.30 electrons, and the two across it 1.62 each on average. These counts move charge from anions to cations, so they compare only between sites with like neighbours, and to about 0.03 electron. In our tests such counts followed large changes of a gradient, but not always those of about 10%."]}, "run_times": {"this_property": ["r²SCAN single point with electric field gradients (23 atoms, 150 k-points): 15 s on 16 vCPUs (Intel Xeon).", "r²SCAN single point (23 atoms, 150 k-points): 18 s on 16 vCPUs (Intel Xeon).", "Together these used 8.8 vCPU-minutes."]}}